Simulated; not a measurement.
{"formula": "Fe4Ni15Al", "space_group": "P4/mmm", "property": "relaxed structure and formation energy", "method": {"name": "r²SCAN", "program": "dft", "known_error": "On magnetic metals in our tests, it missed measured formation enthalpies by 0.08 eV per atom and volumes by 2% on average. Its competing phases and elements may have used any of our builds. Put on one zero, their energies agreed within 0.13 meV per atom in nine of ten, but about one magnetic run in fifty ended in another state."}, "notes": ["A learned potential took the relaxation's first steps, and DFT finished it. No distortion of lower symmetry was looked for, except any that an order of spins or orbitals brings, so the crystal may be unstable against one.", "The hull is built from a list of measured and predicted phases of these elements, in the same method. Most of those were relaxed by a learned potential and then loosely by DFT, which in a few left the potential's cell as it was.", "In our tests the cohesive energies of 22 transition metals missed by 0.4 eV per atom on average, and a compound carries its elements' errors in proportion.", "The states at the Fermi level are averaged over about 0.1 eV.", "A label such as Fe1 counts that element's sites, in the structure's order.", "The formation energy is relative to ferromagnetic bcc Fe, ferromagnetic fcc Ni and fcc Al.", "Our list of phases has no other structure of this formula, so none was compared.", "r²SCAN puts the magnetic metals Cr, Fe and Co too low in energy beside many of their compounds, so one that has been made can seem unstable, most of all where that element is among its competing phases. In our tests, the formation energies of CoSb, Co₂P, Zr₂Co, HfCo₂, FeGe, FeSi and Cr₃Si lay about 0.1 to 0.2 eV per atom above measured ones, but those of Pt's alloys with Cr or Fe (CrPt₃, FePt, FePt₃ and Fe₃Pt) lay about as far below.", "r²SCAN can give a metal moments that are too large, or that the real one lacks, and can choose the wrong order."], "values": {"formation_energy_eV_per_atom": -0.189, "energy_above_hull_meV_per_atom": 0, "cohesive_energy_eV_per_atom": 4.79, "band_gap_eV": 0.0, "states_at_fermi_level_per_eV_per_atom": 0.54, "unenhanced_sommerfeld_coefficient_mJ_per_K2_per_mol_of_atoms": 1.27, "density_g_per_cm3": 8.63, "volume_Å3_per_atom": 10.88, "magnetic_order": "ferromagnetic", "kind_of_order_is_decided_in_this_method": true, "net_moment_μB_per_formula_unit": 22.25, "dimensions_of_bonding": 3, "is_polar": false, "nearest_neighbours_Å": {"Fe–Ni": 2.46, "Ni–Ni": 2.48, "Ni–Al": 2.49}, "neighbours": {"Fe1 and Fe2": "12 Ni at 2.46 to 2.49 Å [cuboctahedron]", "Ni1": "4 Al at 2.49 Å and 8 Ni at 2.51 Å [cuboctahedron]", "Ni2, Ni3, Ni4 and Ni6": "8 Ni at 2.48 to 2.49 Å and 4 Fe at 2.48 to 2.49 Å [cuboctahedron]", "Ni5": "2 Fe at 2.46 Å, 8 Ni (2 at 2.48, 4 at 2.49 and 2 at 2.51 Å) and 2 Al at 2.51 Å [cuboctahedron]", "Al": "12 Ni (4 at 2.49 and 8 at 2.51 Å) [cuboctahedron]"}, "shortest_distances_of_other_pairs_Å": {"Fe–Al": 3.51, "Fe–Fe": 3.52, "Al–Al": 3.52}, "lowest_mixture_of_other_formulas": [{"formula": "Fe3Ni12Al", "space_group": "P4/mmm", "share_of_atoms": 0.8, "formation_energy_eV_per_atom": -0.204, "structure_is_from": "Alexandria"}, {"formula": "FeNi3", "space_group": "Pm-3m", "share_of_atoms": 0.2, "formation_energy_eV_per_atom": -0.13, "structure_is_from": "the Materials Project"}], "energy_above_that_mixture_meV_per_atom": 0}, "structure": {"cell": {"a": 3.519, "c": 17.572}, "sites": [["Fe", "2g", 0, 0, 0.1999], ["Fe", "2g", 0, 0, 0.3999], ["Ni", "1c", 0.5, 0.5, 0], ["Ni", "2e", 0, 0.5, 0.5], ["Ni", "2h", 0.5, 0.5, 0.2008], ["Ni", "2h", 0.5, 0.5, 0.4002], ["Ni", "4i", 0, 0.5, 0.1017], ["Ni", "4i", 0, 0.5, 0.3004], ["Al", "1a", 0, 0, 0]], "relaxed_in": "r²SCAN", "before_relaxation": {"source": "a calculated one from the Alexandria database", "space_group": "P4/mmm", "cell": {"a": 3.55, "c": 17.696}, "sites": [["Fe", "2g", 0, 0, 0.1997], ["Fe", "2g", 0, 0, 0.3998], ["Ni", "1c", 0.5, 0.5, 0], ["Ni", "2e", 0, 0.5, 0.5], ["Ni", "2h", 0.5, 0.5, 0.2009], ["Ni", "2h", 0.5, 0.5, 0.4002], ["Ni", "4i", 0, 0.5, 0.1019], ["Ni", "4i", 0, 0.5, 0.3004], ["Al", "1a", 0, 0, 0]]}}, "notes_on_the_results": {"notes": ["The relaxed crystal is itself among the listed phases, one from Alexandria."]}, "run_times": {"relaxation_and_ground_state": ["The learned potential PET-OMat, first guess at the structure, which DFT may not use (20 atoms): 8 s on 4 vCPUs (AMD EPYC).", "r²SCAN single point, 2 runs (20 atoms): 24 s (50 k-points, spin-polarised) and 25 s (256 k-points, light settings) on 4 vCPUs (Intel Xeon).", "r²SCAN single point, 28 runs (spin-polarised): from 12 s (20 atoms, 256 k-points, light settings) to 4.2 min (80 atoms, 64 k-points, light settings) on 16 vCPUs, summing to 42 min.", "r²SCAN relaxation, 3 runs (spin-polarised): from 43 s (20 atoms, 256 k-points, 5 steps) to 2.0 min (20 atoms, 968 k-points, 6 steps) on 16 vCPUs, summing to 3.5 min.", "r²SCAN single point with band energies (20 atoms, 968 k-points, bands at 130 k-points, spin-polarised): 49 s on 16 vCPUs (AMD EPYC).", "Together these used 12 vCPU-hours."]}}